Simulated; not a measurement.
{"formula": "KN5", "space_group": "Pnma", "property": "elastic stiffness", "method": {"name": "r²SCAN, from the stresses under strains of about 1% with the atoms relaxed, at 0 K", "program": "dft", "known_error": "In our tests of r²SCAN on semiconductors and insulators without moments, the bulk modulus was typically 6% from the measured one (167 crystals), and the shear modulus 4%, mostly too high (57)."}, "notes": ["The constants are the independent ones, in Voigt's notation, with x along a and y in the plane of a and b.", "The first three moduli are a polycrystal's, as Hill's means of Reuss's and Voigt's bounds, and they give the sound speeds and the Debye temperature. The hydrostatic bulk modulus is a single crystal's, in the limit of zero pressure. The minimum conductivity is Cahill's estimate of what vibrations alone would carry in the same solid fully disordered, at high temperature, and isn't the crystal's.", "An elastically stable crystal can still have unstable vibrations.", "The remaining notes are on the crystal's structure and ground state.", "One of its competing phases is an azide, and r²SCAN makes azides too stable beside N₂. So an azide can seem stable though the real one would release energy by giving off N₂.", "The gap in r²SCAN is typically 20 to 30% too narrow, by our tests."], "structure": {"cell": {"a": 7.902, "b": 6.351, "c": 7.333}, "sites": [["K", "4c", 0.0684, 0.25, 0.1545], ["N", "4c", 0.2254, 0.25, 0.5251], ["N", "8d", 0.0935, 0.1462, 0.7622], ["N", "8d", 0.1752, 0.0818, 0.6162]], "relaxed_in": "r²SCAN", "starting_structure": "a measured one from the Crystallography Open Database"}, "values": {"bulk_modulus_GPa": 18.2, "shear_modulus_GPa": 7.6, "young_modulus_GPa": 20.0, "poisson_ratio": 0.32, "elastically_stable": true, "elastic_constants_GPa": {"C11": 19.9, "C12": 12.3, "C13": 14.5, "C22": 46.6, "C23": 8.8, "C33": 32.5, "C44": 5.5, "C55": 8.0, "C66": 6.9}, "density_g_per_cm3": 1.97, "hydrostatic_bulk_modulus_GPa": 17.4, "bulk_modulus_bounds_GPa": [17.4, 18.9], "shear_modulus_bounds_GPa": [6.9, 8.3], "universal_anisotropy_index": 1.1, "bulk_over_shear_modulus": 2.39, "young_moduli_along_x_y_z_GPa": [11.8, 39.0, 21.9], "linear_compressibilities_along_x_y_z_per_TPa": [35.1, 9.84, 12.4], "longitudinal_sound_speed_km_per_s": 3.79, "transverse_sound_speed_km_per_s": 1.97, "mean_sound_speed_km_per_s": 2.2, "debye_temperature_K": 264, "minimum_lattice_thermal_conductivity_W_per_m_K": 0.7}, "measured": ["Measured on KN5 (phase not stated): density 2.002 g/cm³ (single crystal, 150 K, X-ray diffraction)."], "ground_state": {"method": "r²SCAN", "program": "dft", "energy_above_hull_meV_per_atom": 125, "magnetic_order": "none"}, "run_times": {"this_property": ["r²SCAN relaxation in a fixed cell for the elastic constants, 5 runs (24 atoms, 54 k-points): from 9 s to 21 s (both of those: 6 steps) on 16 vCPUs (AMD EPYC), summing to 85 s.", "r²SCAN relaxation in a fixed cell for the elastic constants, 2 runs (24 atoms, 54 k-points): 10 s (1 step) and 30 s (6 steps) on 4 vCPUs (Intel Xeon 6975P-C).", "Together these used 25 vCPU-minutes."]}}